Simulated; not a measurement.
{"formula": "Sr5P8", "space_group": "C2/m", "property": "point defect", "of": {"defect": "Ge on P's site", "site": ["P", "4i", 0.4481, 0, 0.3393]}, "method": {"name": "r²SCAN+rVV10 supercell at one k-point, searched from several starting structures in PBEsol, corrected for its size, and set against HSE06's band edges", "program": "VASP 6.6.1, with our DFT code for the band edges and the permittivity, and pydefect 0.10.1 for the correction", "known_error": "Twenty-four acceptors' levels were 0.26 eV from measured ones on average, and mostly too deep; formation energies were 0.5 eV off for Schottky and Frenkel pairs, nearly all in halides, and a like calculation of neutral oxygen vacancies was 0.8 eV off."}, "notes": ["Only the nearest neighbours are listed, so longer bonds may be left out.", "The remaining notes are on the crystal's structure and ground state.", "The gap in r²SCAN+rVV10 is typically 20 to 30% too narrow, by our tests."], "caution": "Some of these results are doubtful; see the notes after them.", "structure": {"cell": {"a": 7.219, "b": 12.406, "c": 7.826, "beta": 108.19}, "sites": [["Sr", "2a", 0, 0, 0], ["Sr", "4g", 0, 0.3234, 0], ["Sr", "4h", 0, 0.1651, 0.5], ["P", "4i", 0.2891, 0, 0.7391], ["P", "4i", 0.4481, 0, 0.3393], ["P", "8j", 0.2245, 0.3527, 0.7352]], "relaxed_in": "r²SCAN+rVV10", "starting_structure": "a calculated one, made by putting other elements into a structure from the Materials Project or the Crystallography Open Database and relaxing it with the learned potential PET-OMat"}, "values": {"host_band_gap_eV": 1.87, "stable_charges": [1, -1], "further_charges_may_be_stable": true, "transition_levels": [{"charges": "+1/-1", "above_valence_band_eV": 0.24, "below_conduction_band_eV": 1.63}], "formation_energy_with_fermi_level_at_valence_band_top_eV": {"+1": 0.46, "-1": 0.94}, "formation_energy_with_fermi_level_in_mid_gap_eV": 0.01, "growth_for_these_energies": {"favours_the_defect": "most", "chemical_potentials_from_elements_at_0_K_eV": {"Ge": -0.26, "P": -0.29}, "in_equilibrium_with": ["solid Sr₃P₄ from the Materials Project", "solid SrP₃ from the Materials Project", "solid Sr₃Ge₂P₄ from the Materials Project"]}}, "ground_state": {"method": "r²SCAN+rVV10", "program": "our DFT code", "energy_above_hull_meV_per_atom": 5, "magnetic_order": "none"}, "notes_on_the_results": {"notes": ["Charges from +1 to −1 were calculated, in a supercell of 52 atoms whose images lie 11.4 Å apart. There, at one mean-value k-point, away from Γ, VASP relaxed eleven defect structures with PBEsol, and then, with r²SCAN+rVV10, the best at each charge that the defect held. A relaxation stops, often at its first step in the second functional, once it is predicted to gain under 4 meV more in the first or 8 meV in the second, and that gain is counted. One that runs out of steps may have up to 50 meV left. The size correction (after Kumagai and Oba) uses a static permittivity of 14 to 23 by axis. Of three sites it is on the one that is lowest at a charge of −1, by 1.74 and 1.74 eV in PBEsol. Its other charges were started only there, and on another site its levels may differ.", "Aligned by the mean electrostatic potential, HSE06's valence-band top lies 0.32 eV below r²SCAN+rVV10's, and its conduction-band bottom 0.14 eV above r²SCAN+rVV10's, whose gap is 1.41 eV with the supercell's settings. Unless it is said below, a deep level stays put while those edges move, so its depth changes by that edge's shift.", "The level (+1/−1) is where those two charges cross, but the charge 0 may be stable between them, since the search for a trapped hole found only one that has at most a quarter of its orbital on any one atom, and whose depth this method can't give. The charge of +1 may not be stable at all, since the state at a charge of 0 may lie lower.", "At a charge of −1, it has 4 P at 2.33 to 2.44 Å, where P had 4 P at 2.17 to 2.39 Å. At a charge of +1, it has 3 P at 2.25 to 2.28 Å, where P had 4 P at 2.17 to 2.39 Å (of which 1 P is now 3.23 Å away), and lies 0.4 Å off the site.", "These energies put the crystal 5 meV per atom above its competing phases of other formulas, which is within the functional's error, so it is taken as level with them, which narrows the chemical potentials' range or fixes them.", "These further numbers aren't settled. At a charge of 0 the search for a trapped hole found one that is bound by 0.19 eV, but only 15% of it lies on its leading atom. The distortion that traps the hole costs 0.34 eV, so that its light would peak at 1.34 eV.", "With the Fermi level less than 0.93 eV below the conduction-band bottom its energy is below zero, so it would form until it had pushed the Fermi level back."]}, "run_times": {"this_property": ["Our DFT code, r²SCAN single point, 2 runs (13 atoms): 5 s (30 k-points) and 23 s (120 k-points) on 4 vCPUs (AMD EPYC).", "Our DFT code, r²SCAN single point with band energies, 2 runs (13 atoms, 30 k-points): 6 s (bands at 46 k-points) and 10 s (bands at 78 k-points) on 16 vCPUs (AMD EPYC).", "Our DFT code, r²SCAN single point with band energies, 2 runs (13 atoms, 30 k-points): 13 s (bands at 10 k-points) and 14 s (bands at 30 k-points) on 4 vCPUs (AMD EPYC).", "Our DFT code, HSE06 single point with band energies (13 atoms, 48 k-points, bands at 6 k-points): 2.8 min on 16 vCPUs (AMD EPYC).", "Our DFT code, r²SCAN single point with band energies (13 atoms, 63 k-points, bands at 4 k-points): 12 s on 4 vCPUs (Intel Xeon).", "Our DFT code, r²SCAN DFPT Γ-point phonons, permittivity and Born charges with their ground state (13 atoms, 84 k-points, further k-points of its own for the field's response): 74 s on 16 vCPUs (AMD EPYC).", "pydefect, finite-size charge corrections, 17 runs: 2 to 3 s each on 4 vCPUs (Intel Xeon), summing to 35 s.", "Its runs, timed or not, include those on the perfect crystal, and any on an element, but not those behind its hull of competing phases."]}}